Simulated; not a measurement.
{"formula": "C36H16N4O2", "space_group": "P-1", "property": "Bader charges", "method": {"name": "r²SCAN+rVV10, with Bader's analysis of the density", "program": "our DFT code", "known_error": "In our tests on over 100 crystals, our DFT code's and VASP's mean charges of an element differed by 0.01 e in the median, and by about 0.3 e at most, in perchlorates, where our DFT code's match a calculation with all the electrons."}, "notes": ["Sites are numbered by element in the order of the structure's list, and are given only where an element's atoms differ by 0.05 e or more.", "A Bader charge is not an oxidation state: in a salt it's usually smaller, and in an alloy it also counts how the atoms share the space.", "Our own script averages the atoms' charges, and gives any maximum of the density on a bond between two like atoms of a non-metal or metalloid to those atoms."], "caution": "The crystal's structure or ground state is in some doubt; see the notes after the results.", "structure": {"cell": {"a": 4.674, "b": 8.265, "c": 14.442, "alpha": 89.59, "beta": 88.86, "gamma": 74.79}, "sites": [["C", "2i", 0.0199, 0.029, 0.215], ["C", "2i", 0.0391, 0.766, 0.134], ["C", "2i", 0.1047, 0.1771, 0.2196], ["C", "2i", 0.1237, 0.9178, 0.1402], ["C", "2i", 0.1358, 0.6601, 0.0595], ["C", "2i", 0.1498, 0.2734, 0.7949], ["C", "2i", 0.1812, 0.0069, 0.7126], ["C", "2i", 0.2474, 0.7164, 0.4519], ["C", "2i", 0.2632, 0.5598, 0.4124], ["C", "2i", 0.2915, 0.2165, 0.1521], ["C", "2i", 0.3128, 0.7012, 0.9899], ["C", "2i", 0.3129, 0.9582, 0.0703], ["C", "2i", 0.408, 0.8475, 0.994], ["C", "2i", 0.3996, 0.1104, 0.0774], ["C", "2i", 0.4011, 0.8246, 0.4135], ["C", "2i", 0.4199, 0.3861, 0.708], ["C", "2i", 0.4295, 0.506, 0.3327], ["C", "2i", 0.4329, 0.2301, 0.6664], ["H", "2i", 0.0225, 0.2626, 0.2765], ["H", "2i", 0.0672, 0.545, 0.0568], ["H", "2i", 0.1182, 0.7542, 0.5149], ["H", "2i", 0.1475, 0.4768, 0.4455], ["H", "2i", 0.3502, 0.3341, 0.1585], ["H", "2i", 0.3721, 0.6172, 0.9314], ["H", "2i", 0.3899, 0.9449, 0.4442], ["H", "2i", 0.4489, 0.3825, 0.3045], ["O", "2i", 0.2824, 0.9146, 0.6479], ["N", "2i", 0.2542, 0.1592, 0.7234], ["N", "2i", 0.2457, 0.4086, 0.7876]], "relaxed_in": "r²SCAN+rVV10", "starting_structure": "a measured one from the Crystallography Open Database"}, "values": {"mean_charges_e": {"C": 0.18, "H": 0.08, "O": -1.2, "N": -1.29}, "charges_of_unlike_sites_e": {"C1": -0.02, "C2": 0.02, "C3": 0.0, "C4": 0.0, "C5": -0.01, "C6": 1.04, "C7": 1.47, "C8": -0.02, "C9": -0.02, "C10": -0.02, "C11": -0.02, "C12": -0.01, "C13": 0.0, "C14": -0.01, "C15": 0.02, "C16": 0.44, "C17": -0.02, "C18": 0.33, "H1": 0.1, "H2": 0.07, "H3": 0.07, "H4": 0.05, "H5": 0.07, "H6": 0.08, "H7": 0.1, "H8": 0.08, "N1": -1.34, "N2": -1.24}, "mean_basin_volumes_Å3": {"C": 9.5, "H": 6.3, "O": 18.4, "N": 13.6}}, "ground_state": {"method": "r²SCAN+rVV10", "program": "our DFT code", "energy_above_hull_meV_per_atom": 182, "magnetic_order": "none"}, "notes_on_the_results": {"notes": ["The remaining notes are on the crystal's structure and ground state.", "In our tests on crystals of molecules, so narrow a gap in r²SCAN+rVV10 was typically 25 to 40% narrower than HSE06's, which may itself be too narrow."]}, "run_times": {"this_property": ["Our DFT code, r²SCAN+rVV10 single point with Bader charges (58 atoms, 80 k-points): 32 s on 16 vCPUs (AMD EPYC)."]}}